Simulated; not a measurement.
{"formula": "BaCa2Se3", "space_group": "P-3m1", "property": "surface energy and band edges", "of": {"face": "(1 0 -1 0)", "termination": "half a plane of BaSe, with CaSe at 1.25 Å beneath it as cut"}, "method": {"name": "r²SCAN+rVV10 on a slab, with HSE06 for the band edges that are marked so", "program": "dft", "known_error": "In our tests on ten faces, ionisation energies were on average 0.4 eV off in HSE06 and 0.8 in r²SCAN, and up to 1.1 and 1.7 too low (MgO), and seven faces' affinities 0.3 and 0.4 eV off on average, and up to 0.9 and 1.2; the surface energy is untested."}, "notes": ["The band edges are the crystal's own, and leave out the face's states in the gap.", "The cut leaves half of one plane on each side, and a face that ends in a whole plane can have very different values.", "The cut breaks 10.8 Ca–Se (3.00 Å) and 6.5 Ba–Se (3.23 Å) bonds per nm², for the two new faces together.", "The slab is bare and stoichiometric. A learned potential (PET-OMat) chose its cut and starting positions, from which r²SCAN+rVV10 relaxed it, with its middle held. A reconstruction may have been missed.", "The remaining notes are on the crystal's structure and ground state.", "The gap in r²SCAN+rVV10 is typically 20 to 30% too narrow, by our tests."], "structure": {"cell": {"a": 4.334, "c": 10.692}, "sites": [["Ba", "1a", 0, 0, 0], ["Ca", "2d", "1/3", "2/3", 0.3449], ["Se", "1b", 0, 0, 0.5], ["Se", "2d", "1/3", "2/3", 0.8091]], "relaxed_in": "r²SCAN+rVV10", "starting_structure": "a calculated one from the Open Quantum Materials Database", "slab": {"atoms": 72, "thickness_A": 22.5, "surface_cell": {"a": 8.67, "b": 10.69, "gamma": 90.0}}}, "values": {"surface_energy_J_per_m2": 0.93, "ionisation_energy_eV": 4.42, "electron_affinity_eV": 2.24, "ionisation_energy_hse06_eV": 4.69, "electron_affinity_hse06_eV": 2.02, "gap_at_face_eV": 1.95, "filled_surface_states_above_valence_top_eV": 0.23, "tensile_surface_stress_averaged_over_directions_N_per_m": 0.0, "outer_atoms_move_out_from_slab_middle_A": {"Se": -0.13, "Ba": 0.21}}, "ground_state": {"method": "r²SCAN+rVV10", "program": "dft", "energy_above_hull_meV_per_atom": 37, "magnetic_order": "none"}, "notes_on_the_results": {"notes": ["Another cut of this face gives 1.04 J/m²."]}, "run_times": {"this_property": ["The learned potential PET-OMat, first guess at the structure, which DFT may not use (6 atoms): 6 s on 4 vCPUs (AMD EPYC).", "The learned potential PET-OMat, screening and relaxations of candidate slabs, 3 runs (at most 128 atoms): from 33 s (1 face) to 1.8 min (13 faces) on 16 vCPUs (Intel Xeon), summing to 3.2 min.", "r²SCAN+rVV10 relaxation in a fixed cell, 10 runs (cell with vacuum): from 26 s (30 atoms, 8 k-points, 4 steps) to 93 s (72 atoms, 4 k-points, 4 steps) on 16 vCPUs (Intel Xeon), summing to 9.1 min.", "r²SCAN+rVV10 single point, 13 runs (cell with vacuum): from 17 s (48 atoms, 4 k-points) to 74 s (48 atoms, 6 k-points) on 16 vCPUs, summing to 7.3 min.", "r²SCAN+rVV10 single point, 6 runs: from 6 s (6 atoms, 80 k-points) to 33 s (24 atoms, 6 k-points, cell with vacuum) on 4 vCPUs (Intel Xeon), summing to 1.8 min.", "r²SCAN+rVV10 single point with band energies, 5 runs (cell with vacuum): from 58 s (42 atoms, 10 k-points, bands at 21 k-points) to 3.3 min (72 atoms, 6 k-points, bands at 17 k-points) on 16 vCPUs (Intel Xeon), summing to 10 min.", "r²SCAN+rVV10 single point with band energies, 2 runs (6 atoms, bands at 1 k-point): 5 s (50 k-points) and 6 s (81 k-points) on 4 vCPUs (Intel Xeon).", "HSE06 single point with band energies (6 atoms, 81 k-points, bands at 1 k-point): 13 s on 16 vCPUs (Intel Xeon).", "HSE06 single point, 5 runs (cell with vacuum): from 60 s (30 atoms, 3 k-points) to 3.5 min (48 atoms, 4 k-points) on 16 vCPUs (Intel Xeon), summing to 11 min.", "Together these used 11 vCPU-hours.", "These runs were for 5 cuts of its faces together."]}}